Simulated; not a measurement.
{"fragment": "C", "formula": "C", "face": "Cu(111)", "about": "Part of a network of reactions for the thermal atomic layer deposition of Cu on itself. The slab was cut from the crystal at rev-vdW-DF2's lattice (a = 3.608 Å), and is 6.2 Å thick, with its lowest 50% of atoms held. In rev-vdW-DF2's tests of this slab with Cl, CO and an adatom, a finer k-mesh than the energies' moved an energy of adsorption by up to 0.02 eV (1.4%), a wider cell (where the site was the same) by 0.03 eV (2.2%), and more held layers by 0.04 eV (3.0%), where the percentages are of those energies' mean size.", "method": "Plane-wave PAW DFT. rev-vdW-DF2 made the structures and vibrations, from starts that learned potentials proposed, and r²SCAN+rVV10, optB88-vdW and RPBE are single points on those structures. optB88-vdW is close kin to rev-vdW-DF2, so their agreement shows little, and RPBE has no dispersion, so it binds large fragments too weakly. A star marks what is adsorbed. Each fragment is alone in its cell on a clean face, where a film that grows is crowded and rough. Energies are electronic, with no zero-point energy unless they say so. The slab is Cu64, with its lowest 32 atoms held, in a cell of 0.90 nm² by 20 Å, with a dipole correction. Its k-mesh is 2×2 shifted for structures and 4×4 shifted for energies, which are extrapolated from a Gaussian smearing of 0.2 eV. Each energy had a search for lower electronic states. rev-vdW-DF2's also tested for a magnet, and the other methods have spin only where it found one. Free molecules and solids were relaxed in rev-vdW-DF2 too, in cells and meshes of their own, and each method has one cutoff for them and the slab. Atoms count as bonded within 1.22 times the sum of their covalent radii plus 0.1 Å, and hollows of different stacking aren't told apart. Wavenumbers are with the slab held still, so by the reduced mass the stretch of a bond to one of its atoms is too low, by up to about half where that atom is much the lighter.", "search": "The learned potential PET-MAD relaxed 32 starts, which were made by docking it at random sites. Another learned potential relaxed 48 more starts. DFT relaxed 4 of the proposed structures.", "known_errors": ["Against 9 binding energies of H, O and small molecules on Ru, Rh and Ir, derived from measurements, the mean absolute error was 0.33 eV (29% of the mean size) in rev-vdW-DF2, 0.49 (43%) in r²SCAN+rVV10, 0.33 (29%) in optB88-vdW and 0.29 (25%) in RPBE. In rev-vdW-DF2, all of them were too strong. RPBE's error is mostly that of NH₃ and two alkanes, which it binds too weakly or not at all. In rev-vdW-DF2, 7 differences between them of over 0.2 eV (0.61 on average) were 25% off, and 100% had the right sign. So rev-vdW-DF2 missed our pass mark (0.2 eV and 25%, with differences under 50% off and 85% right in sign). Trends between faces are barely tested. No measured case had a halogen, a precursor or a large ligand, or was on Mo or a compound.", "A random 75 early fragments were searched again, about three times as hard and from another seed. In rev-vdW-DF2 that found a state over 0.1 eV lower (3% of a mean formation energy) in 6 of them, by at most 0.8 eV. The larger ones among them had had about 50 to 65 starts on PET-MAD, where later ones have 112."], "formation_energy_eV": {"reaction": "CH4(g) → C* + 2 H2(g)", "rev-vdW-DF2": 3.88, "r²SCAN+rVV10": 3.93, "optB88-vdW": 3.91, "RPBE": 4.22, "range": "0.34 eV, 9% of their mean size (0.05 eV without RPBE)", "signs": "agree"}, "in_rev-vdW-DF2": {"bonded": "C to 3 Cu", "bonds_to_the_slab_Å": {"C1–Cu(s)": [1.83, 1.83, 1.85]}, "bader_charge_e": -0.61, "work_function_eV": {"clean": 5.02, "with_it": 5.21}, "d_band_centre_of_the_bonded_atoms_when_clean_eV": -2.44, "largest_move_of_a_slab_atom_Å": 0.14, "wavenumbers_cm-1": "459 479 521", "poses_and_their_eV_above_it_on_the_structures_mesh": [["C to 3 Cu", 0.0], ["C to 3 Cu", 0.03], ["C to 4 Cu", 0.04]], "structure_Å": "C1 0.00 0.00 1.02; Cu(s) -0.07 -1.57 0.07; Cu(s) -1.38 0.80 0.08; Cu(s) 1.32 0.85 0.07"}, "run_times": ["a search for a fragment's poses with the learned potential PET-MAD (65 atoms): 61 s on 16 vCPUs (AMD EPYC).", "relaxations with a learned potential, and not DFT (65 atoms): 4 s on one shared H100.", "rev-vdW-DF2 relaxation of a slab, 5 runs (64 to 65 atoms): 33 to 103 s each on 16 vCPUs (AMD EPYC, Intel Xeon).", "rev-vdW-DF2 single point on a slab, with a search for lower electronic states, 3 runs (64 to 65 atoms): 17 to 555 s each on 16 vCPUs (AMD EPYC, Intel Xeon).", "r²SCAN+rVV10 single point on a slab, with a search for lower electronic states, 2 runs (64 to 65 atoms): 232 to 420 s each on 16 vCPUs (Intel Xeon).", "optB88-vdW single point on a slab, with a search for lower electronic states, 2 runs (64 to 65 atoms): 35 to 55 s each on 16 vCPUs (AMD EPYC).", "RPBE single point on a slab, with a search for lower electronic states, 2 runs (64 to 65 atoms): 31 to 55 s each on 16 vCPUs (AMD EPYC, Intel Xeon).", "rev-vdW-DF2 force constants of an adsorbate by finite differences in the DFT code (65 atoms): 58 s on 16 vCPUs (AMD EPYC)."]}